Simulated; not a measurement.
{"formula": "Ba2Ca(BO3)2", "space_group": "C2/m", "property": "point defect", "of": {"defect": "Ba vacancy"}, "method": {"name": "r²SCAN supercell at one k-point, searched from several starting structures in PBEsol, corrected for its size, and set against HSE06's band edges", "program": "VASP 6.6.1, with our DFT code for the band edges and the permittivity, and pydefect 0.10.1 for the correction", "known_error": "This sort of defect wasn't checked systematically, but donors' levels deeper than 0.1 eV were 0.4 eV from measured ones on average, and anion vacancies' 0.6 eV, and localised holes were up to 0.8 eV too deep; formation energies were 0.5 eV off for Schottky and Frenkel pairs, nearly all in halides, and a like calculation of neutral oxygen vacancies was 0.8 eV off."}, "notes": ["Charges from +2 to −2 were calculated, in a supercell of 66 atoms whose images lie 9.7 Å apart. There, at one mean-value k-point, away from Γ, VASP relaxed 35 defect structures with PBEsol, and then, with r²SCAN, the best at each charge that the defect held. A relaxation stops, often at its first step in the second functional, once it is predicted to gain under 4 meV more in the first or 8 meV in the second, and that gain is counted. One that runs out of steps may have up to 50 meV left. The size correction (after Kumagai and Oba) uses a static permittivity of 10.9 to 13.0 by axis.", "The remaining notes are on the crystal's structure and ground state.", "The gap in r²SCAN is typically 20 to 30% too narrow, by our tests."], "caution": "Some of these results are doubtful; see the notes after them.", "values": {"host_band_gap_eV": 5.9, "stable_charges": [0, -1, -2], "further_charges_may_be_stable": true, "transition_levels": [{"charges": "0/-1", "above_valence_band_eV": null, "below_conduction_band_eV": null}, {"charges": "-1/-2", "above_valence_band_eV": 1.68, "below_conduction_band_eV": 4.22, "kind": "hole localised at the defect"}], "formation_energy_with_fermi_level_at_valence_band_top_eV": {"0": null, "-1": 3.82, "-2": 5.5}, "formation_energy_with_fermi_level_in_mid_gap_eV": -0.4, "growth_for_these_energies": {"favours_the_defect": "most", "chemical_potentials_from_elements_at_0_K_eV": {"Ba": -5.66}, "in_equilibrium_with": ["O₂ gas at 1000 K and 1 bar", "solid Ca₃(BO₃)₂ from the Materials Project", "solid Ba₂CaB₆O₁₂ from the Materials Project"]}, "opposite_growth": {"chemical_potentials_from_elements_at_0_K_eV": {"Ba": -0.47}, "in_equilibrium_with": ["solid Ba₃(BO₃)₂ from our own calculations", "solid BaB₆ from the Materials Project", "solid CaO from the Materials Project"], "adds_to_formation_energy_eV": 5.19}, "unpaired_electrons": {"-1": 1, "-2": 0}, "capture_of_a_carrier": {"charge_before": -1, "captures": "electron", "zero_phonon_line_eV": 4.22, "relaxation_energy_eV": 1.09, "mean_phonon_energy_meV": 81, "huang_rhys_factor": 13.5, "classical_barrier_to_nonradiative_capture_eV": 2.24, "emission_peak_if_radiative_eV": 3.12, "emission_width_at_300_K_eV": 0.73}}, "structure": {"cell": {"a": 9.674, "b": 5.446, "c": 6.64, "beta": 119.52}, "sites": [["Ba", "4i", 0.2115, 0, 0.6843], ["Ca", "2a", 0, 0, 0], ["B", "4i", 0.4371, 0, 0.2449], ["O", "4i", 0.2771, 0, 0.1763], ["O", "8j", 0.0176, 0.2805, 0.2733]], "relaxed_in": "r²SCAN", "starting_structure": "a measured one from the Crystallography Open Database"}, "ground_state": {"method": "r²SCAN", "program": "our DFT code", "energy_above_hull_meV_per_atom": 0, "magnetic_order": "none"}, "notes_on_the_results": {"notes": ["Aligned by the mean electrostatic potential, HSE06's valence-band top lies 0.82 eV below r²SCAN's, and its conduction-band bottom 0.34 eV above r²SCAN's, whose gap is 4.73 eV with the supercell's settings. Unless it is said below, a deep level stays put while those edges move, so its depth changes by that edge's shift.", "The level (0/−1) isn't given: a further hole may well be held like the one before it, but this method can't show how deeply. At the level (−1/−2) the hole is localised on a single O (one with 1 B, 2 Ba and 1 Ca neighbours). Its energy is taken from the orbital that it empties, in the distorted cell with that orbital filled, since r²SCAN would spread it out, and moves with the valence-band top from r²SCAN to HSE06. It isn't known whether the defect can turn positive.", "At a charge of −2, its 9 nearest O (at first 2.77 to 3.01 Å away) move by up to 0.4 Å outwards, and its 4 nearest B (at first 3.19 to 3.26 Å away) move about 0.05 Å outwards. At a charge of −1 the defect has the localised hole. 66% of its orbital is on one O, with 28% in all on two more O nearby. The first O's bond to B, of 1.37 Å, lengthens by 0.01 Å, its bond to Ca, of 2.28 Å, lengthens by 0.17 Å, and its 2 bonds to Ba, of 2.78 to 2.99 Å, lengthen by between 0.10 and 0.22 Å.", "At a charge of 0 it or the atoms near it can rearrange, but the best such structure that was found misses being stable by 0.58 eV where it comes nearest: one O atom nearby moves 1.1 Å towards the site, and then has 1 B at 1.49 Å and 1 O at 1.51 Å, while 2 other O atoms move 0.6 to 1.0 Å.", "At a charge of −1 the defect can capture an electron from the conduction-band bottom, which frees 4.22 eV. The atoms then move, by 3.1 amu^½ Å in mass-weighted distance, and give 1.09 eV to phonons, so the emission peaks at 3.12 eV. Of that relaxation, 0.39 eV is the correction for the cell's size, mostly for the ions' polarisation beyond it. The motion and its forces are only those within the cell. By the forces that set off that motion, the phonons' mean energy is 81 meV, and so the Huang–Rhys factor is 13. That makes the band 0.70 eV wide at half its height in the cold, and 0.73 eV at 300 K. The two states' parabolas cross 2.2 eV up, which is the classical barrier to capture without light. Any error in HSE06's gap passes into these energies. Stiff modes rule the phonons' mean energy, so the Huang–Rhys factor is a lower bound. In our tests in GaN, this method's emission peaks were 0.15 to 0.9 eV too low.", "At a charge of +2 at least one starting structure didn't settle, or rearranged the whole cell, and is left out. At a charge of 0 or above, the vacancy's holes can bond the anions around it in many ways. So further starting structures brought those anions together, or moved one towards the empty site. The most promising new structures, if any, were also relaxed in r²SCAN, and count where it finds them clearly lower. A still lower one isn't ruled out.", "These further numbers aren't settled. A state at a charge of +1 isn't counted, since this method can't put a further, loosely held hole on the same footing as the trapped first one. If it is counted, then by r²SCAN's own states, at +1, 0, −1 and −2, without the trapped one, (+1/0) lies 0.04 eV above the valence-band top, (0/−2) lies 0.65 eV above the valence-band top and the metastable (0/−1) lies 0.71 eV above the valence-band top. A carrier in a wide orbital is counted from its band edge there, and moves with it from r²SCAN to HSE06. The energy of so spread a hole depends on the cell. At its one k-point, the perfect crystal's highest filled level lies 0.04 eV below the valence-band top.", "By this method a hole also traps itself in the perfect crystal, by 0.69 eV, so no more than the rest of its depth binds it to the defect.", "These numbers aren't settled, and are only for information. With the Fermi level at the valence-band top, the formation energy came out at 3.62 eV or less at a charge of 0. A bound isn't a run's energy, but that of the next charge with a weakly bound carrier added.", "O₂ is taken as no richer than at 1000 K and 1 bar, and all else is at 0 K. With the Fermi level less than 3.15 eV below the conduction-band bottom its energy is below zero, so it would form until it had pushed the Fermi level back.", "Only the nearest neighbours are listed, so longer bonds may be left out. HSE06 often makes so wide a gap too narrow, by a few tenths of an eV or, in the widest, by over 2 eV, so levels may lie further from one edge or both than is given, and one just inside the true gap may be missed. The edges' error also passes into the formation energies of charged states, and of those with a shallow or localised carrier."]}, "run_times": {"this_property": ["Our DFT code, r²SCAN single point (11 atoms, 60 k-points): 13 s on 4 vCPUs (AMD EPYC).", "Our DFT code, HSE06 single point (11 atoms, 36 k-points): 19 s on 16 vCPUs (AMD EPYC).", "Our DFT code, r²SCAN single point with band energies (11 atoms, 135 k-points, bands at 4 k-points): 17 s on 4 vCPUs (AMD EPYC).", "Our DFT code, r²SCAN DFPT Γ-point phonons, permittivity and Born charges with their ground state (11 atoms, 60 k-points, further k-points of its own for the field's response): 18 s on 16 vCPUs (AMD EPYC).", "pydefect, finite-size charge corrections, 29 runs: 2 to 7 s each on 4 vCPUs, summing to 96 s.", "Its runs, timed or not, include those on the perfect crystal, and any on an element, but not those behind its hull of competing phases."]}}